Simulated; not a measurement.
{"formula": "CeEr3S6", "space_group": "P2_1/m", "property": "effective masses", "method": {"name": "r²SCAN without spin–orbit coupling or phonons, as the bare bands' conductivity masses, averaged over each edge's carriers at 300 K", "program": "Our DFT code and BoltzTraP2 26.3.1"}, "notes": ["A carrier's mass is the harmonic mean over directions.", "The distance to the next band is the least at one k-point, among the states within 0.1 eV of the edge.", "The masses are averaged over magnetic domains.", "A density-of-states mass is that of one band with both spins which would hold as many carriers.", "Real 4f levels, which are left out, can lie within the gap, and then take the place of a band edge.", "The moments are held in their order, which a real crystal may have lost at 300 K. Another order, even of nearly the same energy, can halve or double a heavy mass.", "Values are capped at 50 mₑ. A heavier mass is only rough, and the interpolation's noise can make it far too light.", "Coordinates of k are in the reciprocal axes of the conventional cell.", "The remaining notes are on the crystal's structure and ground state.", "Er is calculated as trivalent, with its 4f electrons held in the core, so their moment and levels are left out. Its PAW file is pslibrary's, regenerated with an added f projector that was set by agreement with VASP.", "r²SCAN leaves the 4f electron of trivalent Ce at the Fermi level, which can make an insulator a metal. A partly filled 4f shell has several states in r²SCAN, and a calculation can end in one that is up to 0.1 eV per atom above the lowest.", "Beside the open 4f shell of trivalent Ce, Eu or Yb, the gap in r²SCAN usually opens at the 4f levels, and was 4 to 8 times too narrow in our tests on five oxides.", "r²SCAN can choose the wrong magnetic order, or give one to a crystal that really has none."], "caution": "Some of these results are doubtful; see the notes after them.", "values": {"electron_mass_mₑ": 0.77, "electron_masses_by_direction_mₑ": {"along b": 0.46, "at 10° from the normal to the ab plane": 0.92, "at 10° from a": 1.6}, "electron_density_of_states_mass_mₑ": 0.53, "effective_density_of_conduction_states_at_300_K_per_cm3": 9.8e+18, "conduction_bottom_at": "Γ", "distance_to_the_next_conduction_band_of_its_spin_eV": 0.33, "distance_to_the_conduction_bottom_of_the_other_spin_eV": 0.13, "hole_mass_mₑ": "over 50", "hole_masses_by_direction_mₑ": {"at 4° from c": "over 50", "along b": "over 50", "at 4° from the normal to the bc plane": "over 50"}, "hole_density_of_states_mass_mₑ": 20, "effective_density_of_valence_states_at_300_K_per_cm3": 2.2e+21, "valence_top_at": "near k = (0.32, 0.07, −0.14)", "distance_to_the_next_valence_band_of_its_spin_eV": 0.0, "distance_to_the_valence_top_of_the_other_spin_eV": 0.84}, "structure": {"cell": {"a": 11.007, "b": 3.965, "c": 11.265, "beta": 108.86}, "sites": [["Ce", "2e", 0.0498, 0.25, 0.1949], ["Er", "2e", 0.1611, 0.25, 0.5872], ["Er", "2e", 0.4429, 0.25, 0.3333], ["Er", "2e", 0.679, 0.25, 0.0012], ["S", "2e", 0.12, 0.25, 0.9633], ["S", "2e", 0.3935, 0.25, 0.5576], ["S", "2e", 0.478, 0.25, 0.1116], ["S", "2e", 0.7318, 0.25, 0.7709], ["S", "2e", 0.8025, 0.25, 0.2511], ["S", "2e", 0.918, 0.25, 0.5922]], "relaxed_in": "r²SCAN", "starting_structure": "a calculated one from the Materials Project"}, "ground_state": {"method": "r²SCAN", "program": "our DFT code", "energy_above_hull_meV_per_atom": 0, "magnetic_order_without_the_4f_moments_of_Er": "ferromagnetic", "kind_of_order_is_decided_in_this_method": false}, "notes_on_the_results": {"notes": ["The valence band comes within 0.02 eV of its top at Γ too.", "Holes, whose edge lies at a point near k = (0.32, 0.07, −0.14): 190 mₑ at 4° from c, 380 along b and 940 at 4° from the normal to the bc plane, with a harmonic mean of 330. Their band comes within 0.02 eV of that edge at Γ, where the gap counts as direct. Their density-of-states mass, that of one band with both spins which would hold as many carriers as all their valleys do, is 19.9 mₑ. At the edge's own wavevector, the next band of its spin lies 0.04 eV lower. Among the states within 0.1 eV of the edge, that vertical distance falls to zero. The other spin's edge lies about 0.84 eV lower.", "The gap of these bands, 0.45 eV, is well under HSE06's, 1.76, so their edges may be other states than the real ones, or have other shapes.", "The conduction band may be cerium's 4f, which r²SCAN misplaces.", "A check of the slopes at some points suggests that the interpolation makes the holes about 8% too heavy.", "The remaining notes are on the crystal's structure and ground state.", "One compound that might be among its lowest competing phases, CeErS₃ (from the Materials Project, space group Pnma, with 60 atoms in its primitive cell), went uncalculated, so the energy above the hull may be too low.", "The magnetic order is undecided, since the lowest states are too close to rank with confidence.", "The gap depends on the order: in r²SCAN and on the same k-points, another state, with opposed spins and no net moment, has a gap that is 0.06 eV wider."], "on_the_method": {"known_error": "We have no test on magnets or on bands as narrow as its holes', whose masses depend strongly on the functional, and whose real carriers often hop as small polarons."}}, "run_times": {"this_property": ["Our DFT code, r²SCAN single point with band energies, 7 runs (20 atoms, 90 k-points, spin-polarised): from 8.5 min (bands at 68 k-points) to 14 min (bands at 158 k-points) on 16 vCPUs (AMD EPYC), summing to 74 min.", "BoltzTraP2, band interpolation and Boltzmann transport (20 atoms, 5 bands, 477 irreducible k-points): 22 s on 4 vCPUs (AMD EPYC).", "Together these used 20 vCPU-hours."]}}